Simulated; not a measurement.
{"property": "capture of carriers at a defect's level", "host": "Hf₀.₅Zr₀.₅O₂ in hafnia's polar orthorhombic form, with Hf and Zr in alternate (001) planes", "formula": "HfZrO4", "space_group": "Pc", "defect": "Ga on a site of Hf next to Si on a site of Hf", "symbol": "Ga_Hf–Si_Hf", "level": "(-1/-2)", "series": ["Capture at the levels of Ga_Hf–Si_Hf in Hf₀.₅Zr₀.₅O₂ in hafnia's polar orthorhombic form, with Hf and Zr in alternate (001) planes", "Capture at the (-1/-2) level of Ga_Hf in Hf₀.₅Zr₀.₅O₂ in hafnia's polar orthorhombic form, with Hf and Zr in alternate (001) planes, alone and with a neighbouring defect", "Capture at the (-1/-2) level of Si_Hf in Hf₀.₅Zr₀.₅O₂ in hafnia's polar orthorhombic form, with Hf and Zr in alternate (001) planes, alone and with a neighbouring defect"], "method": "Every value is calculated by DFT, and not measured, in our plane-wave PAW DFT code. Each is under its method's name: the screened hybrid HSE06; DD-r²SCAN, which is r²SCAN with a share of 1/ε∞ = 0.205 of unscreened exact exchange; the middle-range hybrid HISS; or plain r²SCAN, whose gap is too narrow. The cell has 144 sites, on r²SCAN's lattice, with one mean-value k-point and smooth cutoffs centred on 510 eV (HSE06 and HISS) and 540 eV (DD-r²SCAN and r²SCAN). Each charge's start came from a search of many sites, shapes and spins in r²SCAN and HSE06, on an earlier build. HSE06 relaxed those starts. To find two states that a downhill path joins, one charge's structure is then given the other charge and relaxed. Each method relaxed both states at those spins, and followed each along the line through the minima, with closed shells kept unpolarised. Lower electronic states were searched for at both minima's structures, and not at the other points. The points take a looser SCF tolerance than the default, which moved a test's energy by under 0.2 meV. Where the carrier leaves its orbital on the defect, the difference of the two curves is extended as a straight line. Levels have Kumagai and Oba's correction (Phys. Rev. B 89, 195205), and count from that method's own band edges. The ions beyond the cell are added, as a second vibration that a point charge displaces, to the relaxation energies, Huang–Rhys factors, light, barriers and cross-sections. Cross-sections follow Alkauskas, Yan and Van de Walle (Phys. Rev. B 90, 075202), on each method's anharmonic curves. All take HSE06's electron–phonon coupling with the bands within 26 meV of the edge, uncorrected for the cell's charge, and a point charge's Sommerfeld factor at HSE06's harmonic mean mass. That analysis is by our own code. There is no spin–orbit coupling, dispersion term, vibrational entropy or narrowing of the gap by vibrations.", "lab_check": {"result": "This kind missed most of the marks that were set before it was compared with measurements. Only its levels passed. The figures are HSE06's, mostly for Si, Ge and GaN, and no gate oxide or silicon nitride was checked.", "levels": "Passed in HSE06 and DD-r²SCAN, and missed in the other two. 55 of 57 were found, and missed by 0.13 eV on average (10% of the gap), and by up to 0.67. DD-r²SCAN's missed by 0.13, HISS's by 0.18 and r²SCAN's by 0.28. Differences within a host missed by 0.14 eV, which is 90% of their mean size, though those over 0.2 eV had the right sign in 93% of pairs. The only three in oxides (Ga₂O₃ and ZnO) were all about 0.4 eV too shallow (34 to 71% of their depth). HSE06's gaps of GaN and AlN are 8% too narrow, and the other hybrids' 5 to 16% too wide. Oxides' gaps may be further off.", "relaxation_energies": "Missed. 20 were too large by 0.17 eV on average (53% of the measured mean), as an offset and not a factor, and the other hybrids' were larger still. In GaN about 0.07 eV of that comes from how the measured ones are defined. Changes within a host were good to 28%, and those over 0.1 eV had the right sign in 96% of pairs. Ten phonon energies were 37% too low, largely as they leave out the ions beyond the cell.", "light": "Missed. All 16 energies were too low, by 0.45 eV on average (17%; DD-r²SCAN's missed by 12% and HISS's by 11%) and by up to 1.3 in ZnO, though changes over 0.2 eV within a host all had the right sign. Ten widths in GaN were within 11% on average, but their order was unreliable.", "cross_sections": "Missed badly. 30 of 44 got a value. The 16 that release under three times their relaxation energy were off by a median factor of 10, and by up to 10⁵. The other 14 were off by a median factor of about 6,000, and by up to 10¹⁰ or more, nearly all too low, as were all 7 at attractive centres.", "barriers": "Missed. The cross-sections' own had a value for only 11, which missed by 0.02 eV on average, or as much as their size. Of the 16 classical barriers on the curves, 8 were under 0.1 eV, and the rest were 0.12 to 2.3 eV. So a high barrier or a small cross-section here doesn't show that the real capture is slow."}, "known_error": "A random sample, of 69 levels of 25 defects, was repeated in HSE06 in a cell about twice as large, at one k-point. In gaps over 2 eV the levels moved by 0.3% of the gap on average, the relaxation energies by 1.5% of their mean and the barriers by 5% of theirs. In narrower gaps those were 1.3%, 7% and 27%, the last mostly in a few cases. Cross-sections typically moved under twofold, but at worst by over 10⁵ (in Ge). By the later, fuller set of those repeats, about one in nine distances between the minima, and one in seven Huang–Rhys factors, moved by 10% or more. Searching 26 crossings in all coordinates changed their barriers by about 20% of their mean, and lowered 5 by over 0.1 eV. In a small cell, VASP's HSE06 repeated 172 sums of the two relaxation energies to 0.3% of their mean in the wider gaps, and to 0.5% in the narrower. In one more it ended in another electronic state, and was 55% higher. A barrier that rests on an extended curve is rough. Searching 61 defects again, with three times the random moves, found a lower state at 7 of their 183 stable charges (4%).", "definitions": "Q is the mass-weighted distance along the straight line from the higher charge's minimum (x = 0) to the lower's (x = 1). A charge's relaxation energy is its energy at the other's structure above its own minimum. Its phonon energy is from the cell's curvature along Q about that minimum, and its Huang–Rhys factor counts the phonons in its relaxation. A barrier on the curves is the least classical energy at which the two states meet, with the carrier at its band's edge. Tunnelling or a crossing off the line can make a real activation energy far lower, and a repulsive centre's field adds to it. Marcus's is (released − λ)²/4λ, for the mean relaxation energy λ, where the two are within twofold. A capture is inverted if it releases more than the final charge's relaxation energy. Light's energies are vertical ones, between the level and that band's edge. They're given where they lie in the gap and both charges keep the carrier on the defect, and don't show that it glows. A width is at half height, for a Gaussian. It takes one vibration along the line for all those in the cell, and so is narrower than they would give wherever soft and stiff ones both take part. A cross-section is for direct capture by many phonons alone, into one final structure, and is the coefficient over √(3kT/m), with the density-of-states mass. It leaves out capture through excited or hydrogen-like states, other vibrations, Auger capture and light, so a real one can be far larger. The carrier is taken to be in its band, though many oxides trap holes by themselves. A host's atom between the sites, with an empty site beside it, has sometimes just swung aside by about 1 Å, with its bonds whole. A small v is a vacancy.", "notes_with_values_in_HSE06_unless_they_name_another_method": ["In this host HSE06 traps a hole with no defect, about 0.35 eV from its band's edge. So a defect binds one only by as much as its level is deeper than that.", "Some of these results are doubtful; see the notes after them."], "band_gap_eV": {"HSE06": 5.62, "DD-r²SCAN": 6.33, "HISS": 6.49, "r²SCAN": 4.47}, "level_above_valence_band_eV": {"HSE06": 5.32, "DD-r²SCAN": 5.68, "HISS": 6.02, "r²SCAN": 4.45}, "distance_between_the_minima_u½Å": {"HSE06": 6.03, "DD-r²SCAN": 6.12, "HISS": 6.1, "r²SCAN": 5.97}, "longest_move_of_an_atom_Å": {"HSE06": 0.95, "DD-r²SCAN": 0.97, "HISS": 0.98, "r²SCAN": 0.94}, "part_of_each_relaxation_energy_from_ions_beyond_the_cell_eV": 0.29, "states": [{"charge": -1, "net_spin_μB": 0, "structure_in_HSE06": "One Ga lies on a 7-fold site of Hf, with 6 O at 1.93 to 2.07 Å. One Si lies 0.83 Å from a 7-fold site of Hf, with 4 O at 1.63 to 1.68 Å. Those two atoms are 3.17 Å apart.", "relaxation_energy_eV": {"HSE06": 2.55, "DD-r²SCAN": 2.65, "HISS": 2.78, "r²SCAN": 2.36}, "phonon_energy_meV": {"HSE06": 57, "DD-r²SCAN": 59, "HISS": 60, "r²SCAN": 56}, "Huang_Rhys_factor": {"HSE06": 43.0, "DD-r²SCAN": 44.0, "HISS": 45.0, "r²SCAN": 40.0}}, {"charge": -2, "net_spin_μB": 1, "structure_in_HSE06": "One Ga lies on a 7-fold site of Hf, with 6 O at 1.96 to 2.10 Å. One Si lies 0.78 Å from a 7-fold site of Hf, with 3 O at 1.66 to 1.68 Å. Those two atoms are 3.18 Å apart.", "relaxation_is_a_rough_one_from_an_extended_curve_in": "HSE06, DD-r²SCAN, HISS and r²SCAN", "relaxation_energy_eV": {"HSE06": 2.02, "DD-r²SCAN": 2.48, "HISS": 2.72, "r²SCAN": 1.95}, "phonon_energy_meV": {"HSE06": 30, "DD-r²SCAN": 31, "HISS": 31, "r²SCAN": 29}, "Huang_Rhys_factor": {"HSE06": 62.0, "DD-r²SCAN": 75.0, "HISS": 81.0, "r²SCAN": 61.0}}], "electron_capture": {"reaction": "Ga_Hf–Si_Hf(-1) + e⁻ → Ga_Hf–Si_Hf(-2)", "centre": "repulsive", "energy_released_eV": {"HSE06": 0.3, "DD-r²SCAN": 0.66, "HISS": 0.48, "r²SCAN": 0.02}, "barrier_rests_on_an_extended_curve_in": "HSE06, DD-r²SCAN, HISS and r²SCAN", "Marcus's_barrier_eV": {"HSE06": 0.43, "DD-r²SCAN": 0.36, "HISS": 0.47, "r²SCAN": 0.53}, "absorbed_light_that_frees_the_carrier_eV": {"HSE06": 2.84, "DD-r²SCAN": 3.31, "HISS": 3.26, "r²SCAN": 2.38}, "doubts_on_the_cross_section": "The coupling along the line is very weak, as it is where symmetry forbids it, so other vibrations, or a band just past the edge, may carry the capture.", "direct_multiphonon_cross_section_at_300_K_cm²": {"HSE06": "under 1e-24", "DD-r²SCAN": "under 1e-24", "HISS": "under 1e-24", "r²SCAN": "under 1e-24"}, "in_HSE06": {"coupling_eV_per_u½Å": 0.0026, "coupling_taken_at": "Ga_Hf–Si_Hf(-2)", "Sommerfeld_factor_at_300_K": 0.015}}, "hole_capture": {"reaction": "Ga_Hf–Si_Hf(-2) + h⁺ → Ga_Hf–Si_Hf(-1)", "centre": "attractive", "energy_released_eV": {"HSE06": 5.32, "DD-r²SCAN": 5.68, "HISS": 6.02, "r²SCAN": 4.45}, "barrier_on_the_curves_eV": {"HSE06": "not found, as the level stops moving", "DD-r²SCAN": "not found, as the level stops moving", "HISS": "not found, as the level stops moving", "r²SCAN": "not found, as the level stops moving"}, "Marcus's_barrier_eV": {"HSE06": 1.01, "DD-r²SCAN": 0.94, "HISS": 0.97, "r²SCAN": 0.61}, "emitted_light_eV": {"HSE06": 2.78, "DD-r²SCAN": 3.02, "HISS": 3.24, "r²SCAN": 2.09}, "its_width_at_0_K_eV": {"HSE06": 0.42, "DD-r²SCAN": 0.42, "HISS": 0.42, "r²SCAN": 0.41}, "no_cross_section": "The curves give none."}, "agreement_between_methods": {"the_level_lies": {"in the gap's upper half": "HSE06, DD-r²SCAN, HISS and r²SCAN"}, "the_electron's_capture_is": {"not inverted": "HSE06, DD-r²SCAN, HISS and r²SCAN"}, "the_hole's_capture_is": {"inverted": "HSE06, DD-r²SCAN, HISS and r²SCAN"}, "range_of_λ_among_the_hybrids_as_percent_of_its_mean": 19}, "atoms_in_HSE06": {"orbital_that_takes_the_carrier": "By Löwdin's projections at x = 0.5 and one k-point, which can make like atoms differ, it has 50% on Si1 (mostly s), 8% on O4 (mostly p) and 5% on Zr3 (mostly d), and 4% on the half of the atoms that is furthest from the defect.", "bonds_and_near_distances_that_change_most_Å_from_-1_to_-2": ["O4–Si1 1.685 → 2.796", "Hf2–O4 2.800 → 2.099", "Zr3–O4 2.335 → 2.058", "O10–Hf1 2.380 → 2.198", "Hf3–O11 2.353 → 2.190", "Zr1–O4 2.296 → 2.145"], "columns": "atom | place at x = 0, in Å from the defect's middle | move to x = 1, in Å | moments at x = 0 and 1, in μB | Bader charges likewise", "nearest_atoms": ["Ga1 | 1.20 -1.02 0.18 | -0.03 0.05 0.01 | 0.00 0.01 | 2.05 2.04", "Si1 | -1.20 1.02 -0.18 | -0.15 -0.05 0.26 | 0.00 0.56 | 3.28 2.52", "O1 | -2.45 0.12 -0.74 | 0.01 -0.22 0.16 | 0.00 0.07 | -1.57 -1.56", "O2 | 0.15 0.28 -0.79 | -0.07 0.21 0.14 | 0.00 0.05 | -1.52 -1.54", "O3 | -1.10 0.73 1.45 | -0.02 -0.12 0.24 | 0.00 0.05 | -1.55 -1.54", "O4 | -0.92 2.43 -1.06 | 0.50 0.75 -0.30 | 0.00 0.04 | -1.55 -1.36", "O5 | 1.54 0.04 1.81 | -0.03 -0.03 0.05 | 0.00 0.00 | -1.36 -1.36", "O6 | 1.95 -2.31 -1.19 | -0.01 0.00 0.00 | 0.00 0.00 | -1.38 -1.38", "O7 | -0.30 -1.99 1.15 | -0.01 -0.01 0.00 | 0.00 0.00 | -1.37 -1.37", "O8 | 2.29 -2.35 1.31 | -0.01 -0.01 0.00 | 0.00 0.00 | -1.37 -1.37", "O9 | 2.74 0.04 -0.72 | -0.02 -0.04 0.06 | 0.00 0.00 | -1.36 -1.36", "Zr1 | 0.67 1.60 -2.50 | -0.03 0.11 -0.01 | 0.00 0.01 | 2.73 2.75", "Zr2 | -1.96 -0.96 2.50 | -0.05 -0.08 0.07 | 0.00 0.01 | 2.74 2.73", "Hf1 | 3.62 1.67 0.04 | 0.00 0.02 -0.03 | 0.00 0.00 | 2.77 2.77", "O10 | 1.90 2.71 -1.22 | 0.18 -0.09 -0.02 | 0.00 0.00 | -1.40 -1.39", "Hf2 | 1.01 4.07 0.14 | -0.06 -0.07 -0.12 | 0.00 0.01 | 2.76 2.77", "Zr3 | -2.03 3.97 -2.42 | 0.06 0.01 -0.02 | 0.00 0.01 | 2.75 2.74", "O11 | -0.36 3.05 -3.64 | -0.01 -0.05 -0.20 | 0.00 0.00 | -1.39 -1.38", "Hf3 | -1.65 1.66 -5.04 | 0.01 0.03 -0.02 | 0.00 0.00 | 2.77 2.77"]}, "curves_in_HSE06": {"columns": "x | Q in u½Å | the cell's energy in eV above its own minimum, of Ga_Hf–Si_Hf(-1) | of Ga_Hf–Si_Hf(-2). Brackets mark a point that the curve leaves out, as one charge's electrons are changing their state there or before it, and a dash one that wasn't obtained.", "points": ["-0.33 | -1.97 | 2.662 | (3.094)", "-0.26 | -1.57 | 1.452 | (1.888)", "-0.19 | -1.13 | 0.634 | (1.074)", "-0.13 | -0.79 | 0.273 | (0.716)", "0.00 | 0.00 | 0.000 | (0.448)", "0.12 | 0.75 | 0.147 | (0.596)", "0.25 | 1.51 | 0.461 | (0.907)", "0.38 | 2.26 | 0.827 | 0.938", "0.50 | 3.02 | 1.184 | 0.706", "0.62 | 3.77 | 1.504 | 0.441", "0.75 | 4.52 | 1.780 | 0.213", "0.88 | 5.28 | 2.023 | 0.057", "1.00 | 6.03 | 2.260 | 0.000", "1.20 | 7.24 | 2.715 | 0.166", "1.37 | 8.29 | 3.294 | 0.615", "1.56 | 9.39 | 4.146 | 1.403", "1.75 | 10.56 | 5.355 | 2.588"]}, "host_crystal": {"primitive_cell_Å": ["0.0000 5.0511 0.0000", "-0.0077 0.0000 5.0781", "5.2654 0.0000 -0.0080"], "supercell_matrix": [[-2, 1, -1], [1, -2, -1], [-1, -2, 1]], "nearest_image_Å": 12.5, "means_over_directions_in_r²SCAN": {"optical_permittivity": 4.88, "static_permittivity": 23.6, "mean_longitudinal_optical_phonon_meV": 83}, "masses_of_one_band_and_valley_in_HSE06": {"electron": {"density_of_states": 1.8, "harmonic_mean": 1.8}, "hole": {"density_of_states": 2.5, "harmonic_mean": 1.7}}}, "notes_on_the_results": {"notes_with_values_in_HSE06_unless_they_name_another_method": ["Ga_Hf–Si_Hf(-2) is never the lowest charge (a negative U), by at least 0.18 eV: -1 and -3 are equal at 5.15 eV from the valence band's edge.", "When the lowest Ga_Hf–Si_Hf(-1) was given an electron, it relaxed to a state 0.11 eV above the lowest Ga_Hf–Si_Hf(-2).", "In HSE06, DD-r²SCAN, HISS and r²SCAN the level stops moving along the line before it reaches the valence band. An excited state, which an extended curve may follow, or other motions could still take it there, so this doesn't show that holes are captured slowly.", "In HSE06, DD-r²SCAN, HISS and r²SCAN an atom moves by over 0.6 Å, so one straight vibration describes the change only roughly.", "In DD-r²SCAN and HISS the curves leave out one or more points at or between the minima, from where the energy or slope breaks from their trend, so barriers beyond that are less sure."]}, "run_times": ["HSE06 relaxation and search for lower electronic states in our DFT code, 4 runs (144 atoms): 30 to 55 s each on one H100.", "HSE06 in our DFT code: both charges' relaxations, the points of both curves, and the searches for lower electronic states (144 atoms): 273 s on one H100.", "HSE06 relaxation of the perfect supercell, and band edges in the primitive cell, in our DFT code (144 atoms): 24 s on one H200.", "HSE06 electron–phonon couplings with the band edges in our DFT code (144 atoms): 109 s on one H100.", "DD-r²SCAN in our DFT code: both charges' relaxations, the points of both curves, and the searches for lower electronic states (144 atoms): 372 s on one H100.", "DD-r²SCAN relaxation of the perfect supercell, and band edges in the primitive cell, in our DFT code (144 atoms): 24 s on one H200.", "HISS in our DFT code: both charges' relaxations, the points of both curves, and the searches for lower electronic states (144 atoms): 363 s on one H100.", "HISS relaxation of the perfect supercell, and band edges in the primitive cell, in our DFT code (144 atoms): 34 s on one H200.", "r²SCAN in our DFT code: both charges' relaxations, the points of both curves, and the searches for lower electronic states (144 atoms): 1,048 s on 32 vCPUs (Intel Xeon 6975P-C).", "r²SCAN relaxation of the perfect supercell, and band edges in the primitive cell, in our DFT code (144 atoms): 17 s on 32 vCPUs (AMD EPYC)."]}